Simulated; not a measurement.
{"formula": "CdPdTeO6", "space_group": "P-31c", "property": "spin–orbit splittings at the band edges", "method": {"name": "r²SCAN with spin–orbit coupling", "program": "dft", "known_error": "In our tests on 11 semiconductors with no atom heavier than tellurium, r²SCAN's split-off energies were typically 5% under the measured ones (in Carrier and Wei, arXiv:cond-mat/0403409), while its gaps are usually too narrow, and its spin splittings have had only one test against measurement (Sakano et al., arXiv:1205.3005)."}, "notes": ["The bands, and so the gap, were made self-consistent with spin–orbit coupling, with no atom moved.", "The crystal has an inversion, which with time reversal keeps every level twofold, so no band's spins are split.", "Coordinates of k are in the reciprocal axes of the conventional cell.", "The remaining notes are on the crystal's structure and ground state.", "The gap of an oxide of Zn, Cd, In or tetravalent Sn in r²SCAN is often half the real one."], "structure": {"cell": {"a": 5.164, "c": 9.677}, "sites": [["Cd", "2b", 0, 0, 0], ["Pd", "2c", "1/3", "2/3", 0.25], ["Te", "2d", "2/3", "1/3", 0.25], ["O", "12i", 0.0084, 0.3677, 0.6393]], "relaxed_in": "r²SCAN", "starting_structure": "a calculated one from the Alexandria database"}, "values": {"r²SCAN_gap_without_the_coupling_eV": 2.03, "r²SCAN_gap_with_the_coupling_eV": 2.03, "valence_top_at": "near k = (0.56, −0.28, 0.39)", "conduction_bottom_at": "near k = (0.22, 0.22, 0.47)", "valence_spin_splitting_meV": 0, "valence_spin_splitting_coefficient_α_eV_Å": 0, "conduction_spin_splitting_meV": 0, "conduction_spin_splitting_coefficient_α_eV_Å": 0}, "ground_state": {"method": "r²SCAN", "program": "dft", "energy_above_hull_meV_per_atom": 0, "magnetic_order": "none"}, "notes_on_the_results": {"notes": ["Without the coupling, neither edge is a threefold level that lies clear of the other bands, so no split-off energy is given."]}, "run_times": {"this_property": ["r²SCAN+SOC single point with band energies (18 atoms, 48 k-points, with a search for the band edges over many further k-points): 12 s on 16 vCPUs (AMD EPYC)."]}}